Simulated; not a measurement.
{"property": "migration barrier of a dopant or an impurity", "host": "Nb", "host_structure": "bcc", "guest": "Mg", "defect": "Mg on a site of Nb, paired with a vacancy of Nb", "definition": "The highest point of the lowest path that was found on which the guest can travel without end in at least one direction, counted from the defect's lowest form (a form is a relaxed local minimum). As for diffusion in equilibrium, the path needn't pass through that form, though a guest that starts there has to get out of it first. Only paths on which the vacancy stays within 4.7 Å of the guest's site count, so the path has any way that the vacancy needs round the guest as well as their exchange. It leaves out the energy to form the vacancy.", "method": "Plane-wave PAW DFT in our DFT code, on the host's r²SCAN lattice, with the supercell fixed and all atoms free. Forms were relaxed from many starts and joined by climbing-image elastic bands, in r²SCAN at 420 eV, in 128 sites with 2×2×2 k-points. In all it took 11 relaxations and 15 bands in r²SCAN. r²SCAN's barrier is from single points on the deciding structures, at 520 eV with 4×4×4 k-points. It has no spin polarisation. There is no zero-point, thermal, spin–orbit or added dispersion term.", "known_errors": "r²SCAN missed 10 measured activation energies of solutes in Cu and Al by 0.23 eV on average (at worst 0.56 too low). No other host was checked. The search can miss a lower form or path. A second one, with other random starts and twice the effort, moved 3 of 97 barriers by over 0.1 eV. VASP, on the same structures, came within 0.02 eV of 18 r²SCAN barriers of closed-shell defects in hosts with a gap, on average, and 0.11 at worst.", "migration_barrier_eV": {"r2SCAN": 0.56}, "r2SCAN_barrier_is_for_travel": "in all three dimensions", "highest_hop_in_which_the_guest_moves": {"top_over_the_lowest_form_eV": {"r2SCAN": 0.27}, "top_over_its_own_lower_end_in_r2SCAN_as_relaxed_eV": 0.32}, "diffusion_by_thermal_vacancies": {"about": "The activation energy is the formation energy, less the binding (positive if they attract), plus the migration barrier, all in r²SCAN.", "r2SCAN_vacancy_formation_eV": 2.82, "r2SCAN_binding_of_the_lowest_pair_eV": 0.35, "r2SCAN_activation_energy_eV": 3.03}, "directions": {"about": "These are r²SCAN's as relaxed, and those by extent count from form A. Directions and planes are in the conventional cell, and stand for their equivalents, which together may span more dimensions than one path does. All but the lowest had a lighter search, and so are upper bounds.", "r2SCAN_barriers_by_extent_of_travel_eV": {"in all three dimensions": 0.56}}, "path": {"about": "Structures and energies here are r²SCAN's as relaxed, before the final single points, and energies count from form A. A letter stands for all of a form's copies by symmetry, and a hop may be taken either way. Up to five of the lowest forms are listed, with those on the path. Other atoms than those named may lie well off their sites.", "forms": {"A": {"r2SCAN_energy_eV": 0.0, "is": "Mg on a site of Nb, with a site of Nb empty 2.9 Å from its own. Nearest to the guest are 10 Nb at 2.93 to 3.15 Å and 3 Nb at 3.40 Å."}, "B": {"r2SCAN_energy_eV": 0.13, "is": "Mg on a site of Nb, with a site of Nb empty 3.3 Å from its own. Nearest to the guest are 8 Nb at 2.87 to 2.92 Å and 5 Nb at 3.17 to 3.26 Å."}, "C": {"r2SCAN_energy_eV": 0.25, "is": "Mg on a site of Nb, with a site of Nb empty 4.7 Å from its own. Nearest to the guest are 8 Nb at 2.92 to 2.96 Å and 6 Nb at 3.26 to 3.34 Å."}}, "hops": [{"hop": 1, "between": ["A", "C"], "largest_moves": "Nb by 2.6 Å", "r2SCAN_energies_along_it_eV": [0.0, 0.03, 0.34, 0.56, 0.48, 0.37, 0.27, 0.25], "is_the_highest": true}, {"hop": 2, "between": ["A", "A"], "largest_moves": "Mg by 2.4 Å", "r2SCAN_energies_along_it_eV": [0.0, 0.04, 0.23, 0.32, 0.2, 0.04, 0.0]}], "a_sequence_of_hops_that_repeats": [1, 1, 2], "at_the_highest_saddle": "Nearest to the guest are 14 Nb at 2.86 to 3.42 Å."}, "r2SCAN_as_relaxed_by_sites_in_the_supercell_eV": {"128": 0.56}, "structures": {"about": "The cells are the host's r²SCAN ones. The atoms are those within 4.5 Å of the guest, in Å from it, as r²SCAN relaxed them. The saddle needn't lie beside the lowest form.", "space_group": "Im-3m (229)", "conventional_cell_ang": [[3.303, 0.0, 0.0], [0.0, 3.303, 0.0], [0.0, 0.0, 3.303]], "supercell_ang": [[0.0, 13.213, 0.0], [13.213, 0.0, 0.0], [0.0, 0.0, -13.213]], "lowest_form": ["Mg 0.00 0.00 0.00", "Nb -1.92 1.56 -1.56", "Nb 1.57 1.56 1.92", "Nb 1.56 -1.92 -1.56", "Nb -1.76 1.59 1.76", "Nb 1.59 -1.76 1.76", "Nb -1.76 -1.76 -1.59", "Nb -1.75 -1.75 1.75", "Nb -0.06 3.15 0.06", "Nb 3.15 -0.07 0.06", "Nb -0.07 -0.07 -3.15", "Nb -3.40 -0.10 0.10", "Nb -0.10 -3.40 0.10", "Nb -0.10 -0.10 3.40", "Nb 3.10 3.10 0.15", "Nb -0.16 3.10 -3.10", "Nb 3.10 -0.16 -3.10"], "highest_saddle": ["Mg 0.00 0.00 0.00", "Nb 1.54 1.54 1.86", "Nb -1.88 1.59 -1.59", "Nb 1.59 -1.88 -1.59", "Nb -1.75 -1.75 -1.63", "Nb -1.84 1.53 1.76", "Nb 1.53 -1.84 1.76", "Nb -1.79 -1.79 1.70", "Nb -0.02 -0.02 -3.13", "Nb -0.26 3.17 0.08", "Nb 3.17 -0.26 0.08", "Nb 2.33 2.33 -0.76", "Nb -0.14 -0.14 3.40", "Nb -3.42 -0.14 0.04", "Nb -0.14 -3.42 0.04", "Nb -0.13 3.17 -3.16", "Nb 3.17 -0.13 -3.16"]}, "warnings_in_any_run_including_those_set_aside": {"cutoff_below_recommended": "The cutoff of 420 eV is below the recommended 500 eV.", "neb_end_point": "The last end point is at least 0.231 eV higher than another geometry on the same side of the energy maximum, so the barrier from this end point is underestimated."}, "run_times": ["a stretch of the search, which is many r²SCAN relaxations and elastic bands, in our DFT code, 2 runs (127 atoms): 4,797 to 7,202 s each on 32 vCPUs (AMD EPYC).", "r²SCAN single point, at the higher cutoff and on the finer mesh, in our DFT code, 6 runs (127 atoms): 436 to 566 s each on 16 vCPUs (AMD EPYC).", "r²SCAN relaxation and single point of a cell without the pair, in our DFT code, 3 runs (127 to 128 atoms): 572 to 763 s each on 16 vCPUs (AMD EPYC)."]}